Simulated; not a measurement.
{"formula": "Ni2FeO2(BO3)", "space_group": "Pbam", "property": "surface energy and band edges", "of": {"face": "(2 0 1)", "terminations": ["5 O, with Ni3Fe2B2 at 0.55 Å beneath it as cut", "Ni, with 5 O at 0.71 Å beneath it as cut"]}, "method": {"name": "r²SCAN+U (U = 2.4 eV on Ni and 2.5 eV on Fe) on a slab", "program": "dft"}, "notes": ["The cut breaks 13.3 Ni–O (2.07 to 2.13 Å) and 5.9 Fe–O (1.97 to 2.06 Å) bonds per nm², for the two new faces together.", "The slab's two sides differ, so its energy and stress are their means, and any pair of numbers is in the order of the terminations.", "With a U, the d or f electrons at a face may have several states, and no other was sought.", "The slab is bare and stoichiometric. A learned potential (PET-OMat) chose its cut.", "The remaining notes are on the crystal's structure and ground state.", "In our tests on oxides, the gap in r²SCAN with a U missed measured ones by 0.5 eV on average, and was about as often too wide as too narrow.", "r²SCAN+U can choose the wrong magnetic order, or give one to a crystal that really has none."], "caution": "Some of these results are doubtful; see the notes after them.", "values": {"mean_surface_energy_J_per_m2": null, "ionisation_energy_eV": null, "electron_affinity_eV": null}, "structure": {"cell": {"a": 9.234, "b": 12.253, "c": 3.001}, "sites": [["Ni", "2a", 0, 0, 0], ["Ni", "2d", 0, 0.5, 0.5], ["Ni", "4g", -0.0004, 0.2827, 0], ["Fe", "4h", 0.2385, 0.8857, 0.5], ["B", "4h", 0.2264, 0.14, 0.5], ["O", "4g", 0.1063, 0.8558, 0], ["O", "4g", 0.1168, 0.4235, 0], ["O", "4h", 0.1247, 0.641, 0.5], ["O", "4h", 0.1513, 0.2376, 0.5], ["O", "4h", 0.1502, 0.0426, 0.5]], "relaxed_in": "r²SCAN+U (U = 2.4 eV on Ni and 2.5 eV on Fe)", "starting_structure": "a measured one from the Crystallography Open Database", "slab": {"atoms": 252, "thickness_A": 17.6, "surface_cell": {"a": 11.01, "b": 12.25, "gamma": 90.0}}}, "ground_state": {"method": "r²SCAN+U", "program": "dft", "energy_above_hull_meV_per_atom": 0, "magnetic_order": "ferrimagnetic"}, "notes_on_the_results": {"notes": ["As cut, the slab has an electric field inside, from a polar cut or from charge that passes between its sides, and it wasn't relaxed. Another termination of this face needn't have one. Such a field tilts a slab's levels, and makes its energy depend on its thickness. So its figures are unreliable, and none is given as a value."], "on_the_method": {"known_error": "None applies, since it gives no value."}}, "run_times": {"this_property": ["The learned potential PET-OMat, first guess at the structure, which DFT may not use (36 atoms): 13 s on 4 vCPUs (AMD EPYC).", "The learned potential PET-OMat, screening and relaxations of candidate slabs, 6 runs: from 9 s (at most 96 atoms) to 12 min (at most 200 atoms, 9 faces) on 16 vCPUs, summing to 23 min.", "r²SCAN+U single point, 6 runs (spin-polarised, cell with vacuum): from 37 s (144 atoms, 2 k-points) to 16 min (216 atoms, 9 k-points) on 16 vCPUs, summing to 40 min.", "r²SCAN+U single point (252 atoms, 25 k-points, spin-polarised, cell with vacuum): 26 min on 32 vCPUs (AMD EPYC).", "r²SCAN+U single point, 3 runs (36 atoms, spin-polarised): from 60 s (40 k-points) to 2.9 min (117 k-points) on 4 vCPUs, summing to 5.0 min.", "r²SCAN+U single point, 4 runs (spin-polarised): from 2.7 min (36 atoms, 650 k-points) to 6.5 min (180 atoms, 4 k-points, cell with vacuum) on 16 vCPUs (AMD EPYC), summing to 18 min.", "r²SCAN+U relaxation in a fixed cell, 2 runs (4 k-points, spin-polarised, cell with vacuum, 5 steps): 4.3 min (180 atoms) and 5.1 min (144 atoms) on 16 vCPUs (Intel Xeon 6975P-C).", "r²SCAN+U relaxation in a fixed cell (144 atoms, 4 k-points, spin-polarised, cell with vacuum, 8 steps): 21 s on one H100 GPU.", "r²SCAN+U relaxation in a fixed cell, 3 runs (spin-polarised, cell with vacuum, 5 steps): from 5.4 min (216 atoms, 4 k-points) to 9.2 min (252 atoms, 4 k-points) on 16 vCPUs (AMD EPYC), summing to 24 min.", "r²SCAN+U single point with band energies, 3 runs (spin-polarised, cell with vacuum): from 10 min (216 atoms, 6 k-points, bands at 12 k-points) to 21 min (252 atoms, 4 k-points, bands at 12 k-points) on 16 vCPUs (AMD EPYC), summing to 46 min.", "r²SCAN+U single point with band energies (36 atoms, 24 k-points, bands at 1 k-point, spin-polarised): 32 s on 4 vCPUs (AMD EPYC).", "HSE06 single point with band energies (36 atoms, 24 k-points, bands at 2 k-points, spin-polarised): 70 s on 16 vCPUs (AMD EPYC).", "HSE06 single point (144 atoms, 4 k-points, spin-polarised, cell with vacuum): 17 min on 32 vCPUs (Intel Xeon).", "HSE06 single point (144 atoms, 2 k-points, spin-polarised, cell with vacuum): 9.4 min on 16 vCPUs (AMD EPYC).", "Together these used 68 vCPU-hours and 21 s of an H100.", "These runs were for 4 cuts of its faces together."]}}